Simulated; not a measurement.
{"formula": "Zr2MoAl3", "space_group": "R-3m", "property": "electric field gradients and quadrupole couplings", "method": {"name": "r²SCAN", "program": "dft", "known_error": "In our tests on 74 crystals, none a known magnet or with a U, 83 quadrupole couplings lay typically 10% from the measured ones, but small ones can be far off, and in four salts with nearly degenerate d orbitals Fe's Mössbauer splittings were mostly 1.6 to 3 times too large."}, "notes": ["The gradients are for atoms at rest. Vzz is the tensor's principal value of largest size. A coupling is the size of eQVzz/h, for the isotope's tabulated quadrupole moment Q (Stone, IAEA, INDC(NDS)-0833, 2021).", "The gradients are those of the magnetic state, whose order, uneven filling of the orbitals or slight distortion can give a site a gradient or an asymmetry that the structure's symmetry forbids. Where it makes a site's atoms differ, the largest is given. An NQR line leaves out the hyperfine field of that order, which would split it."], "caution": "Some of these results are doubtful; see the notes after them.", "structure": {"cell": {"a": 5.321, "c": 13.128}, "sites": [["Zr", "6c", 0, 0, 0.3718], ["Mo", "3a", 0, 0, 0], ["Al", "9d", 0.5, 0, 0.5]], "relaxed_in": "r²SCAN", "starting_structure": "a calculated one from the Alexandria database"}, "values": {"sites": {"Zr": {"Vzz_1e21_V_per_m2": 6.37, "asymmetry": 0.0, "isotope": "91Zr", "quadrupole_coupling_size_MHz": 27.1, "highest_NQR_line_MHz": 8.13}, "Mo": {"Vzz_1e21_V_per_m2": 6.08, "asymmetry": 0.0, "isotope": "95Mo", "quadrupole_coupling_size_MHz": 3.23, "highest_NQR_line_MHz": 0.97}, "Al": {"Vzz_1e21_V_per_m2": -3.12, "asymmetry": 0.01, "Vzz_axis": "towards a neighbouring Mo", "isotope": "27Al", "quadrupole_coupling_size_MHz": 11.1, "highest_NQR_line_MHz": 3.32}}}, "ground_state": {"method": "r²SCAN", "program": "dft", "energy_above_hull_meV_per_atom": 22, "magnetic_order": "ferromagnetic", "kind_of_order_is_decided_in_this_method": false}, "notes_on_the_results": {"notes": ["Among the atoms of Al, Vzz lies along 3 different directions.", "By Löwdin's projections, Al's p orbital along the axis of Vzz holds 0.93 electrons, and the two across it 0.75 each on average. These counts move charge from anions to cations, so they compare only between sites with like neighbours, and to about 0.03 electron. In our tests an imbalance of under 0.2 electron followed the gradient poorly.", "At Zr and Mo, a coarser mesh of k-points may change the gradient by up to a quarter, or by 0.04 × 10²¹ V/m² where it is small.", "The remaining notes are on the crystal's structure and ground state.", "The magnetic order is undecided, since the lowest states are too close to rank with confidence. DFT often gives a metal weak moments that the real one lacks, so this one's may not be real."]}, "run_times": {"this_property": ["r²SCAN single point with electric field gradients, 2 runs (6 atoms, spin-polarised): 22 s (12×12×12 k-mesh) and 39 s (16×16×16 k-mesh) on 16 vCPUs (AMD EPYC).", "r²SCAN single point (6 atoms, 1,024 k-points, spin-polarised): 51 s on 4 vCPUs (AMD EPYC).", "Together these used 20 vCPU-minutes."]}}